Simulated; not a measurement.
{"conductor": "Cu (fcc)", "space_group": "Fm-3m (225)", "shape": "a free-standing wire along [111]", "atoms_in_the_bare_cut's_repeat": "Cu31", "nominal_diameter_nm_at_r²SCAN's_lattice": 0.85, "series": ["The wires of Cu (fcc) along [111]", "Conductors' bare wires of about 0.8 nm in diameter"], "about": "The ballistic conductance counts the channels that are open along the current, with the atoms at rest. It's the most that this perfect periodic structure could pass, with ideal contacts, and isn't a resistivity: a real line conducts far less once it's longer than a mean free path, and roughness can scatter its surface's states most.", "method": "Plane-wave PAW DFT in VASP, in r²SCAN, PBEsol and RPBE, at 450 eV, with the datasets Cu, about 11 Å of vacuum and no dipole correction. The structure is r²SCAN's, and in PBEsol and RPBE it's scaled evenly to that method's own bulk volume, without being relaxed again. The self-consistent run, which gives the work function, has a Gaussian smearing of 0.06 eV, and k-points that span 60 Å or more. In its fixed potential we took the bands and their slopes at 33 k-points in r²SCAN, on a mesh that is 3 times as fine near the Fermi level. Our own script then continued each level linearly across its cell of that mesh, found the chemical potential at 300 K, and averaged the number of open channels over the electrons' energies. The bulk's values are calculated likewise, along the same direction. The nominal diameter and cross-section are those of a cylinder that holds the conductor's atoms at the bulk's mean volume for an atom. The excess energy is at 0 K, over as much of the bulk crystal as its atoms make. 1 fΩ m² is 10⁻¹⁵ Ω m², and one quantum is 77.5 µS.", "structure_found_by": "Of the round cuts of about this diameter through the crystal, we took the one that breaks the fewest bonds for its girth, by a count of bonds and not by DFT. It keeps r²SCAN's bulk lattice along its axis, in the shortest repeat. PBEsol relaxed all its atoms, both as cut and from a shaken start with no symmetry. The shaken one ended no lower, to within 9 meV, so r²SCAN then relaxed the other. Longer repeats and other packings weren't searched, so it needn't be the lowest form, and a real wire might reconstruct or break up. r²SCAN's relaxation has 0.1 eV of smearing, and k-points that span 40 Å or more. With those it also tried a start with parallel moments and one with mixed signs. No moment of 0.1 μB stayed that lowers the cell by 3 meV, so the final runs start with no spin.", "tests": "Our sums gave free electrons' exact conductance within 1% in one, two and three dimensions, but they can miscount at a node or a small gap, usually upwards, unless the mesh there is very fine. Several metals' bulk conductances are within about 1% of those that a second code, our DFT code, gave by another method, and CoSi's and CuAl2's within 3%. A finer mesh moved most tested bulks' by at most about 1%. In six wires, of Cu, Ru, Mo, NiAl, CoSi and NbAs, a cutoff of 600 eV, 5 Å more vacuum or denser k-points in the self-consistent run moved r²SCAN's conductance by at most 1.3%, its excess energy by 0.2% and its work function by 0.09 eV (2%). Two other settings matter more. ", "lab_check": "The conductance hasn't been checked against measurements. The work functions missed our check, on 24 clean faces of ten elements, in films of 1.5 nm or more, against Derry, Kern and Worth's recommended values (as arXiv:1902.07811 quotes them). On average r²SCAN's were 0.28 eV (5.9%) off, PBEsol's 0.20 eV (4.2%) and RPBE's 0.41 eV (8.7%), mostly too low, where our mark was 5%. Their changes between faces were 38 to 43% off, against a mark of 35%, though about 89% had the right sign.", "results": {"r²SCAN": {"ballistic_conductance_along": {"[111]": {"in_quanta_of_2e2_over_h": 8.29, "per_area_of_the_cross_section_per_fOhm_m2": 1.12, "the_bulk's_per_fOhm_m2": 1.12, "over_the_bulk's": 1.0, "quanta_with_the_chemical_potential_shifted_by_eV": {"-0.2": 4.17, "-0.1": 6.25, "+0.1": 6.33, "+0.2": 4.87}, "conductivity_over_the_bulk's_if_all_states_had_one_lifetime": 0.582}}, "density_of_states_at_the_chemical_potential_per_eV_and_atom_of_the_conductor": 0.457, "the_bulk's_density_of_states": 0.282, "work_function_eV": 4.31, "excess_energy_eV_per_atom": 0.658, "excess_energy_per_nominal_surface_J_m2": 1.97}, "PBEsol": {"lengths_scaled_by": 0.9966, "ballistic_conductance_along": {"[111]": {"in_quanta_of_2e2_over_h": 8.38, "per_area_of_the_cross_section_per_fOhm_m2": 1.14, "the_bulk's_per_fOhm_m2": 1.12, "over_the_bulk's": 1.02, "quanta_with_the_chemical_potential_shifted_by_eV": {"-0.2": 3.62, "-0.1": 6.25, "+0.1": 6.56, "+0.2": 4.67}, "conductivity_over_the_bulk's_if_all_states_had_one_lifetime": 0.596}}, "density_of_states_at_the_chemical_potential_per_eV_and_atom_of_the_conductor": 0.468, "the_bulk's_density_of_states": 0.295, "work_function_eV": 4.41, "excess_energy_eV_per_atom": 0.679, "excess_energy_per_nominal_surface_J_m2": 2.05}, "RPBE": {"lengths_scaled_by": 1.0272, "ballistic_conductance_along": {"[111]": {"in_quanta_of_2e2_over_h": 7.11, "per_area_of_the_cross_section_per_fOhm_m2": 0.912, "the_bulk's_per_fOhm_m2": 1.06, "over_the_bulk's": 0.857, "quanta_with_the_chemical_potential_shifted_by_eV": {"-0.2": 3.09, "-0.1": 6.14, "+0.1": 5.81, "+0.2": 4.94}, "conductivity_over_the_bulk's_if_all_states_had_one_lifetime": 0.487}}, "density_of_states_at_the_chemical_potential_per_eV_and_atom_of_the_conductor": 0.466, "the_bulk's_density_of_states": 0.309, "work_function_eV": 4.13, "excess_energy_eV_per_atom": 0.492, "excess_energy_per_nominal_surface_J_m2": 1.4}}, "agreement_on_the_conductance_per_area": {"[111]": {"range_across_methods_as_percent_of_their_mean": 22, "it_is": "within 3% of the bulk's in at least one method"}}, "inside_the_wire": {"about": "In r²SCAN. The shares of the conductance along [111] weigh each state by its projections on the atoms' spheres, which favour d orbitals.", "a_bond_joins_atoms_of_the_ideal_cut_within_A": 3.03, "percent_of_the_bulk's_bonds_lost": 29, "mean_change_in_a_bond's_length_percent": -1.6, "widest_distance_across_between_nuclei_A": 7.4, "percent_of_atoms_that_lost_a_bond": 77, "percent_of_the_conductance_on_those": 75}, "structure_in_r²SCAN": {"repeat_A": [[6.1932, 0.0, 0.0]], "currents'_directions": {"[111]": [1.0, 0.0, 0.0]}, "atoms_A": [["Cu", 0.0, 4.675, 8.097], ["Cu", 4.156, 5.39, 6.859], ["Cu", 2.037, 6.105, 8.097], ["Cu", 2.037, 3.961, 6.861], ["Cu", 4.156, 5.389, 9.334], ["Cu", 4.156, 3.245, 8.097], ["Cu", 2.037, 3.96, 9.336], ["Cu", 0.0, 6.868, 6.831], ["Cu", 0.0, 4.675, 5.566], ["Cu", 0.0, 6.868, 9.363], ["Cu", 0.0, 2.482, 6.832], ["Cu", 0.0, 4.675, 10.629], ["Cu", 0.0, 2.482, 9.364], ["Cu", 2.024, 6.133, 5.572], ["Cu", 4.169, 7.591, 8.097], ["Cu", 4.17, 3.218, 5.574], ["Cu", 2.024, 6.132, 10.621], ["Cu", 2.024, 1.759, 8.097], ["Cu", 4.169, 3.217, 10.623], ["Cu", 4.09, 5.373, 4.449], ["Cu", 2.104, 3.976, 4.45], ["Cu", 4.089, 5.374, 11.745], ["Cu", 2.104, 3.977, 11.745], ["Cu", 4.089, 7.484, 5.669], ["Cu", 2.104, 8.183, 6.879], ["Cu", 2.104, 8.183, 9.317], ["Cu", 2.104, 1.865, 5.669], ["Cu", 4.089, 7.485, 10.526], ["Cu", 4.089, 1.167, 6.878], ["Cu", 4.089, 1.167, 9.316], ["Cu", 2.104, 1.866, 10.526]]}, "run_times": ["r²SCAN relaxation of a bulk crystal, in VASP (1 atoms): 18 s on 16 vCPUs (AMD EPYC).", "r²SCAN bands of a bulk crystal, in VASP (1 atoms): 175 s on 16 vCPUs (AMD EPYC).", "PBEsol relaxation of a bulk crystal, in VASP, 2 runs (1 atoms): 5 to 10 s each on 16 vCPUs (AMD EPYC).", "PBEsol bands of a bulk crystal, in VASP (1 atoms): 83 s on 16 vCPUs (AMD EPYC).", "RPBE relaxation of a bulk crystal, in VASP, 2 runs (1 atoms): 6 to 14 s each on 16 vCPUs (AMD EPYC).", "RPBE bands of a bulk crystal, in VASP (1 atoms): 78 s on 16 vCPUs (AMD EPYC).", "PBEsol relaxation of a wire, in VASP, 2 runs (31 atoms): 502 to 555 s each on 32 vCPUs (AMD EPYC, Intel Xeon).", "r²SCAN relaxation of a wire, in VASP (31 atoms): 474 s on 32 vCPUs (AMD EPYC).", "r²SCAN single point of a wire, in VASP, 2 runs (31 atoms): 587 to 907 s each on 32 vCPUs (AMD EPYC).", "r²SCAN bands of a wire, in VASP (31 atoms): 1,985 s on 32 vCPUs (Intel Xeon).", "r²SCAN single point of a bulk crystal, in VASP (1 atoms): 39 s on 16 vCPUs (AMD EPYC).", "PBEsol bands of a wire, in VASP (31 atoms): 1,205 s on 32 vCPUs (AMD EPYC).", "PBEsol single point of a bulk crystal, in VASP (1 atoms): 25 s on 16 vCPUs (AMD EPYC).", "RPBE bands of a wire, in VASP (31 atoms): 1,568 s on 32 vCPUs (AMD EPYC).", "RPBE single point of a bulk crystal, in VASP (1 atoms): 22 s on 16 vCPUs (AMD EPYC)."]}